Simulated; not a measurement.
{"formula": "V2Au", "space_group": "C2/m", "property": "Bader charges", "method": {"name": "r²SCAN, with Bader's analysis of the density", "program": "our DFT code", "known_error": "In our tests on over 100 crystals, our DFT code's and VASP's mean charges of an element differed by 0.01 e in the median, and by about 0.3 e at most, in perchlorates, where our DFT code's match a calculation with all the electrons."}, "notes": ["Sites are numbered by element in the order of the structure's list, and are given only where an element's atoms differ by 0.05 e or more.", "A Bader charge is not an oxidation state: in a salt it's usually smaller, and in an alloy it also counts how the atoms share the space.", "Our own script averages the atoms' charges, and gives any maximum of the density on a bond between two like atoms of a non-metal or metalloid to those atoms.", "Electrons between the atoms, as in an electride, count as an atom's unless the density has a maximum there.", "The values leave out spin–orbit coupling.", "The remaining notes are on the crystal's structure and ground state.", "r²SCAN can give a metal moments that are too large, or that the real one lacks, and can choose the wrong order."], "caution": "The crystal's structure or ground state is in some doubt; see the notes after the results.", "values": {"mean_charges_e": {"V": 0.53, "Au": -1.06}, "charges_of_unlike_sites_e": {"V1": 0.6, "V2": 0.46}, "mean_basin_volumes_Å3": {"V": 12.0, "Au": 20.6}}, "structure": {"cell": {"a": 9.336, "b": 3.226, "c": 6.228, "beta": 108.3}, "sites": [["V", "4i", 0.0116, 0, 0.225], ["V", "4i", 0.3384, 0, 0.9353], ["Au", "4i", 0.3378, 0, 0.3985]], "relaxed_in": "r²SCAN", "starting_structure": "a calculated one from the Alexandria database"}, "ground_state": {"method": "r²SCAN", "program": "our DFT code", "energy_above_hull_meV_per_atom": 71, "magnetic_order": "antiferromagnetic"}, "notes_on_the_results": {"notes": ["The remaining notes are on the crystal's structure and ground state.", "In its magnetic order, a distortion strains the crystal by up to 0.4%, which is averaged out in the structure that is given."]}, "run_times": {"this_property": ["Our DFT code, r²SCAN single point with Bader charges (12 atoms, 576 k-points, spin-polarised): 96 s on 16 vCPUs (AMD EPYC)."]}}